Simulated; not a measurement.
{"formula": "Nb2VPd9", "space_group": "P4/mmm", "property": "magnetic ground state among collinear orders", "method": {"name": "r²SCAN", "program": "dft", "known_error": "On metals of V to Ni other than oxides and halides in our tests, it told rightly whether a magnet has a net moment or is an antiferromagnet in 82 of 96, made strong magnets' net moments 14% too large on average, and gave moments to 13 of 22 that have no magnetic order. Its competing phases and elements may have used any of our builds. Put on one zero, their energies agreed within 0.13 meV per atom in nine of ten, but about one magnetic run in fifty ended in another state."}, "notes": ["The moments are spins alone, and a site's is that within a sphere whose radius is about 0.4 of its atom's shortest bond.", "Plain r²SCAN's moments in the antiferromagnetic metals that we tested were about right where the measured ones are large, but 1 to 2 μB too high where those are about 2 μB or less. Plain r²SCAN also gives moments, small or large, to many metals that have no magnetic order."], "caution": "Some of these results are doubtful; see the notes after them.", "structure": {"cell": {"a": 3.936, "c": 11.77}, "sites": [["Nb", "2g", 0, 0, 0.3266], ["V", "1a", 0, 0, 0], ["Pd", "1c", 0.5, 0.5, 0], ["Pd", "2e", 0, 0.5, 0.5], ["Pd", "2h", 0.5, 0.5, 0.3361], ["Pd", "4i", 0, 0.5, 0.1685]], "relaxed_in": "r²SCAN", "starting_structure": "a calculated one from the Alexandria database"}, "values": {"magnetic_order": "antiferromagnetic", "kind_of_order_is_decided_in_this_method": true, "net_moment_μB_per_formula_unit": 0.0, "site_moments_μB": {"Nb": [0.3, -0.3], "V": [2.28, -2.28]}, "list_of_orders": [{"order": "the ground state's order (spins opposed in all of the V–V pairs at 3.94 Å and all at 11.76 Å)", "energy_meV_per_magnetic_atom": -13.4}, {"order": "spins opposed in all of the V–V pairs at 3.94 Å and none at 11.76 Å", "energy_meV_per_magnetic_atom": -10.3}, {"order": "parallel spins", "energy_meV_per_magnetic_atom": 0}, {"order": "spins opposed in half of the V–V pairs at 3.94 Å and none at 11.76 Å", "energy_meV_per_magnetic_atom": 3.9}]}, "ground_state": {"method": "r²SCAN", "program": "dft", "energy_above_hull_meV_per_atom": 41}, "notes_on_the_results": {"notes": ["By their coarse meshes of k-points, the list's energies can be several meV off.", "Spins are opposed in all of the V–V pairs at 3.94 Å and in none at 5.57 Å. The spins form alternating (111) layers, 2.7 Å apart.", "This is the lowest state found from seven collinear starts. The list's distances and energies, per V, are from rougher runs with fewer k-points, on the structure relaxed from parallel spins. With the two compared states relaxed and with the full k-points, this state lies 17.3 meV per V below parallel spins. The list leaves out further states, from +4.2 up."]}}